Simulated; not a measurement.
{"formula": "Ca3Ga4O9", "space_group": "Cmm2", "property": "electronic permittivity and Born charges", "method": {"name": "HSE06 perturbation theory, with the ions held, on the structure from r²SCAN", "program": "dft", "known_error": "In our tests of HSE06 on 19 crystals without moments, the electronic permittivity was typically 2% from the measured one, and at worst 35% too low."}, "notes": ["Those differ slightly, which adds to the error of any difference between the runs, and can by itself fail a check.", "The indices and the reflectance, at normal incidence, hold well below the gap and above the vibrations, and the polarisability is by Clausius and Mossotti's relation. A single permittivity is a mean over directions, and the single index and the reflectance follow from the mean electronic permittivity. The principal indices are listed lowest first, and the birefringence is their spread.", "Tensors have x along a and y in the plane of a and b, and a Born tensor is that of the atom at its site's listed position, with a row for each direction of the field. An element's sites are numbered in the structure's order.", "The structure's stability wasn't tested in HSE06.", "The remaining notes are on the crystal's structure and ground state.", "The gap in r²SCAN is typically 20 to 30% too narrow, by our tests."], "caution": "Some of these results are doubtful; see the notes after them.", "values": {"electronic_permittivity": 3.12, "refractive_index": 1.77, "principal_refractive_indices": [1.766, 1.767, 1.767], "birefringence": 0.001, "reflectance_below_the_gap": 0.077, "electronic_polarisability_Å3_per_formula_unit": 21.1, "electronic_permittivity_tensor": [[3.12, 0, 0], [0, 3.12, 0], [0, 0, 3.12]], "born_charges_e": [{"site": "Ca1", "mean": 2.35, "tensor": [[2.5, 0, 0], [0, 2.14, 0], [0, 0, 2.4]]}, {"site": "Ca2", "mean": 2.47, "tensor": [[2.62, 0, -0.08], [0, 2.23, 0], [-0.06, 0, 2.55]]}, {"site": "Ca3", "mean": 2.45, "tensor": [[2.2, 0, 0], [0, 2.65, -0.05], [0, 0.01, 2.5]]}, {"site": "Ca4", "mean": 2.38, "tensor": [[2.16, -0.11, 0.01], [-0.1, 2.31, 0.04], [0.05, 0.07, 2.68]]}, {"site": "Ga1", "mean": 2.55, "tensor": [[2.54, 0, -0.04], [0, 2.64, 0], [0.04, 0, 2.46]]}, {"site": "Ga2", "mean": 2.57, "tensor": [[2.63, 0, 0], [0, 2.65, 0.01], [0, -0.01, 2.44]]}, {"site": "Ga3", "mean": 2.58, "tensor": [[2.68, -0.04, -0.05], [-0.02, 2.63, 0.06], [-0.07, 0.04, 2.43]]}, {"site": "Ga4", "mean": 2.69, "tensor": [[3.02, -0.01, 0.04], [0.06, 2.89, 0.06], [0.05, -0.02, 2.17]]}, {"site": "O1", "mean": -2.03, "tensor": [[-2.52, 0, 0], [0, -1.56, 0], [0, 0, -2.03]]}, {"site": "O2", "mean": -2.01, "tensor": [[-1.95, 0.18, 0], [0.25, -2.28, 0], [0, 0, -1.81]]}, {"site": "O3", "mean": -1.97, "tensor": [[-1.53, 0, -0.06], [0, -2.46, 0], [0.01, 0, -1.92]]}, {"site": "O4", "mean": -1.93, "tensor": [[-1.92, 0, 0.07], [0, -1.68, 0], [0.08, 0, -2.2]]}, {"site": "O5", "mean": -2.12, "tensor": [[-2.39, 0, 0], [0, -2.39, 0.04], [0, 0.05, -1.57]]}, {"site": "O6", "mean": -1.95, "tensor": [[-1.87, 0, 0], [0, -1.76, -0.03], [0, 0, -2.23]]}, {"site": "O7", "mean": -1.96, "tensor": [[-2.31, -0.31, -0.12], [-0.35, -1.79, -0.11], [-0.09, -0.07, -1.79]]}, {"site": "O8", "mean": -1.91, "tensor": [[-1.68, -0.1, -0.02], [-0.11, -1.92, 0], [0, -0.07, -2.13]]}, {"site": "O9", "mean": -1.93, "tensor": [[-1.75, 0.32, -0.11], [0.28, -2.36, -0.15], [-0.06, -0.2, -1.68]]}, {"site": "O10", "mean": -1.96, "tensor": [[-2.28, -0.23, -0.23], [-0.33, -1.7, 0.1], [-0.2, 0.09, -1.89]]}]}, "structure": {"cell": {"a": 14.346, "b": 16.776, "c": 5.309}, "sites": [["Ca", "2a", 0, 0, 0], ["Ca", "4d", 0.2401, 0, 0.0519], ["Ca", "4e", 0, 0.4022, 0.0957], ["Ca", "8f", 0.1295, 0.2097, 0.0381], ["Ga", "4d", 0.3878, 0, 0.6121], ["Ga", "4e", 0, 0.2624, 0.532], ["Ga", "8f", 0.1088, 0.0941, 0.5148], ["Ga", "8f", 0.2005, 0.3346, 0.5649], ["O", "2b", 0, 0.5, 0.7802], ["O", "4c", 0.25, 0.25, 0.761], ["O", "4d", 0.1021, 0, 0.343], ["O", "4d", 0.3914, 0, 0.2728], ["O", "4e", 0, 0.1543, 0.4038], ["O", "4e", 0, 0.2718, 0.869], ["O", "8f", 0.1006, 0.3048, 0.3645], ["O", "8f", 0.1133, 0.0899, 0.8505], ["O", "8f", 0.1697, 0.4149, 0.7782], ["O", "8f", 0.207, 0.1393, 0.3412]], "relaxed_in": "r²SCAN", "starting_structure": "a measured one from the Crystallography Open Database"}, "ground_state": {"method": "r²SCAN", "program": "dft", "energy_above_hull_meV_per_atom": 0, "magnetic_order": "none"}, "notes_on_the_results": {"notes": ["The field's k-mesh was a little too coarse. So HSE06's response is corrected by two thirds of the change that r²SCAN shows from that mesh to a converged one, since HSE06's electronic permittivity changed by about that share in our tests. Uncorrected, the mean electronic permittivity is 3.10."]}, "run_times": {"this_property": ["HSE06 single point (48 atoms, 4 k-points): 36 s on 16 vCPUs (AMD EPYC).", "HSE06 DFPT permittivity and Born charges with their ground state (48 atoms, 4 k-points): 25 min on 16 vCPUs (AMD EPYC).", "r²SCAN DFPT permittivity and Born charges with their ground state (48 atoms, 4 k-points): 2.7 min on 16 vCPUs (AMD EPYC).", "r²SCAN DFPT permittivity and Born charges with their ground state (48 atoms, 16 k-points, further k-points of its own for the field's response): 77 s on 16 vCPUs (Intel Xeon).", "Together these used 7.8 vCPU-hours."]}}